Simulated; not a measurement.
{"formula": "Li2Co(SO4)2", "space_group": "P2_1/c", "property": "band gap", "method": {"name": "HSE06, without phonons or spin–orbit coupling", "program": "dft", "known_error": "In our tests on 44 magnetic insulators of 3d metals, HSE06 missed the measured gap, mostly an edge of absorption, by 0.7 eV on average, and was usually too wide."}, "notes": ["Excitations within a partly filled d shell can absorb light far below this gap.", "Coordinates of k are in the reciprocal axes of the conventional cell.", "The remaining notes are on the crystal's structure and ground state.", "r²SCAN+U can choose the wrong magnetic order, or give one to a crystal that really has none."], "values": {"band_gap_eV": 5.0, "gap_type": "direct", "valence_top_at": "zone-boundary point k = (0.5, 0.5, −0.5)", "conduction_bottom_at": "zone-boundary point k = (0.5, 0.5, −0.5)", "least_direct_gap_eV": 5.0, "sizes_of_the_largest_moments_within_atomic_spheres_μB": {"Co": 2.67}}, "measured": ["Measured: ordered moment 3.33 μB (for Co, 1.85 K, neutron powder diffraction)."], "structure": {"cell": {"a": 4.969, "b": 8.075, "c": 8.767, "beta": 121.43}, "sites": [["Li", "4e", 0.0057, 0.1342, 0.6008], ["Co", "2a", 0, 0, 0], ["S", "4e", 0.3377, 0.6966, 0.3022], ["O", "4e", 0.184, 0.5809, 0.1523], ["O", "4e", 0.2035, 0.6339, 0.7463], ["O", "4e", 0.2866, 0.6486, 0.4484], ["O", "4e", 0.318, 0.1997, 0.1267]], "relaxed_in": "r²SCAN+U (U = 2.3 eV on Co)", "starting_structure": "a calculated one from the Materials Project"}, "ground_state": {"method": "r²SCAN+U", "program": "dft", "energy_above_hull_meV_per_atom": 0, "band_gap_eV": 3.79, "magnetic_order": "antiferromagnetic"}, "notes_on_the_results": {"notes": ["The conduction bands are as low at the zone-boundary point k = (0, 0, 0.5), to within 0.01 eV."]}, "run_times": {"this_property": ["HSE06 single point with band energies (26 atoms, 20 k-points, bands at 7 k-points, spin-polarised): 95 s on 16 vCPUs (AMD EPYC)."]}}